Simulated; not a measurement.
{"subject": "Segregation of Bi to the coincidence interface of Cu(111) with N-terminated TiN(111)", "series": ["Guests at the coincidence interface of Cu(111) with N-terminated TiN(111), in which the guest changes", "Bi at the interfaces of Cu (fcc), in which the other material or the faces that meet changes"], "method": "Plane-wave PAW r²SCAN, at a cutoff of 510 eV, with no spin–orbit coupling, zero-point energy or entropy. The periodic cell has 147 sites and one guest for every 0.66 nm² of the interface, 8.8 Å from its images. Its size is fixed, and its second interface, whose atoms are held, is 14.0 Å away across the Cu. The learned potential PET-MAD proposed forms at the interface from 19 starts. r²SCAN relaxed 4 of those forms, mostly the likeliest to be lowest. The perfect crystal, in a cell of 108 sites, was searched likewise. The starts had the guest both on sites and in holes, and an atom that it replaces goes to the perfect crystal. A guest beside a vacancy wasn't tried, and a large one may lie lower there. Nor was it tried on the sites of the TiN or inside that, where it may lie lower. Relaxations ran to 0.015 eV/Å, looser than the program's default, on 6 k-points with a Gaussian smearing of 0.25 eV. Each energy is a single point on 36 k-points, at a smearing of 0.15 eV, with a search for lower electronic states, extrapolated to no smearing. In those the program solves a few k-points and interpolates to the rest, which isn't its default, and the search's trials take a coarser mesh. The other cells' meshes are about as dense. The other methods are such single points on r²SCAN's lowest structures, scaled to their own volume of Cu: PBEsol (480 eV, lengths × 0.9964) and RPBE (480 eV, lengths × 1.0269). Neighbours are an element's atoms up to 1.25 times as far as its nearest. A segregation energy is a form's energy less that of the guest's lowest form in the perfect crystal, so a negative one means that the interface binds it. Whether the guest would dissolve or precipitate isn't tested.", "known_errors": "In our tests on 6 cases at interfaces, twice the area moved the lowest segregation energy by 0.04 eV on average (8% of the mean size, and at most 0.11 eV), and the change in the work of separation by 0.07 eV on average (8% of the mean size, and at most 0.18 eV). Harder searches on other potentials found a form over 0.05 eV lower, in the bulk or at the interface, in none of 20 random cases, and on the faces in 4 of 20. None of those tests had a compound wire or SiO2. ", "lab_check": "Too few measurements could be compared to pass or fail our segregation energies at interfaces. Against the only one, a loosely measured enthalpy at Al's interface with Al₂O₃, r²SCAN bound the guest too weakly, by 57% of the measured size.", "clean_interface": {"method": "r²SCAN", "surface_cells_of_wire_and_partner": [4, 3], "angle_between_their_shortest_lattice_vectors_deg": 30.0, "wire_strain_percent": 0, "partner_principal_strains_percent": [-2.4, -2.4], "wire_thickness_A": 14.0, "partner_thickness_A": 8.9, "wire_atoms_in_a_full_layer": 12, "wire_atoms_added_at_the_interface": 0, "wires_outer_layers": [{"atoms": 12, "spacing_from_the_partners_first_layer_A": 1.69}], "pairs_across_the_interface": {"Cu-N": {"shortest_A": 1.9, "within_2.44_A": {"pairs_per_nm2": 31.6, "mean_A": 2.13}}, "Cu-Ti": {"shortest_A": 2.81, "within_3.5_A": {"pairs_per_nm2": 27.1, "mean_A": 3.06}}}, "work_of_separation_J_m2": 2.07, "work_of_parting_one_layer_within_the_wire_J_m2": 3.47, "found_by": "learned potentials' searches over translations and the number of the wire's atoms, with the lowest forms relaxed in r²SCAN. The orientation and termination were chosen, and the interface was kept sharp."}, "in_the_perfect_crystal": [{"form": "in place of Cu", "r²SCAN": {"site_without_the_guest": {"neighbours": "12 Cu at a mean 2.53 Å", "Voronoi_volume_A3": 11.4}, "guest_to_neighbours_A": {"Cu": [2.67, 2.67, 2.67, 2.67, 2.67, 2.67, 2.67, 2.67, 2.67, 2.67, 2.67, 2.67]}, "guest_Voronoi_volume_A3": 13.4, "largest_move_of_the_host_A": 0.14, "guest_Bader_charge_e": 0.14}}], "at_the_interface": [{"form": "in place of Cu, 2.9 Å from the plane (the roomiest site)", "such_places_per_nm2": 4.52, "r²SCAN": {"site_without_the_guest": {"neighbours": "12 Cu at a mean 2.53 Å", "Voronoi_volume_A3": 11.5}, "guest_to_neighbours_A": {"Cu": [2.64, 2.64, 2.64, 2.65, 2.65, 2.65, 2.67, 2.67, 2.67, 2.7, 2.7, 2.7]}, "guest_Voronoi_volume_A3": 13.4, "largest_move_of_the_host_A": 0.16, "guest_Bader_charge_e": 0.15, "segregation_energy_eV": 0.19}}, {"form": "in place of Cu, 2.9 Å from the plane", "such_places_per_nm2": 13.55, "r²SCAN": {"site_without_the_guest": {"neighbours": "12 Cu at a mean 2.52 Å", "Voronoi_volume_A3": 11.4}, "guest_to_neighbours_A": {"Cu": [2.59, 2.62, 2.62, 2.63, 2.65, 2.66, 2.66, 2.67, 2.67, 2.67, 2.71, 2.71]}, "guest_Voronoi_volume_A3": 13.2, "largest_move_of_the_host_A": 0.17, "guest_Bader_charge_e": 0.15, "segregation_energy_eV": 0.23}}, {"form": "in place of Cu, 1.0 Å from the plane (the tightest site)", "such_places_per_nm2": 4.52, "r²SCAN": {"site_without_the_guest": {"neighbours": "1 N at a mean 1.90 Å and 9 Cu at a mean 2.50 Å", "Voronoi_volume_A3": 10.6}, "guest_to_neighbours_A": {"N": [2.19], "Cu": [2.58, 2.58, 2.58, 2.63, 2.63, 2.63, 2.66, 2.66, 2.66]}, "guest_Voronoi_volume_A3": 12.7, "largest_move_of_the_host_A": 0.27, "guest_Bader_charge_e": 0.47, "segregation_energy_eV": 0.67}}, {"form": "in place of Cu, 0.8 Å from the plane", "such_places_per_nm2": 13.55, "r²SCAN": {"site_without_the_guest": {"neighbours": "2 N at a mean 2.17 Å, 9 Cu at a mean 2.53 Å and 3 Ti at a mean 3.28 Å", "Voronoi_volume_A3": 10.9}, "guest_to_neighbours_A": {"N": [2.45, 2.49], "Cu": [2.58, 2.6, 2.62, 2.62, 2.62, 2.66, 2.66, 2.67, 2.68], "Ti": [3.16, 3.75, 3.77]}, "guest_Voronoi_volume_A3": 12.9, "largest_move_of_the_host_A": 0.3, "guest_Bader_charge_e": 0.62, "segregation_energy_eV": 0.77}}], "lowest_form": {"segregation_energy_eV": {"r²SCAN": 0.19, "PBEsol": 0.1, "RPBE": 0.05}, "agreement": "In r²SCAN and PBEsol the guest prefers the bulk. In RPBE the value is within 0.05 eV of zero. They span 0.14 eV, or 74% of the largest."}, "structure": {"about": "The lowest form at the interface, relaxed in r²SCAN, in Å, from the guest outwards. The interface is normal to z.", "cell": [[7.585, 4.379, 0.0], [-7.585, 4.379, 0.0], [0.0, 0.0, 22.909]], "atoms": "Bi 0.00 0.00 0.00; Cu -1.33 -2.27 -0.06; Cu -1.30 2.29 -0.06; Cu 2.64 -0.01 -0.06; Cu 1.34 -2.28 -0.05; Cu -2.65 -0.02 -0.05; Cu 1.31 2.30 -0.05; Cu 1.31 -0.78 2.19; Cu -1.34 -0.75 2.19; Cu 0.02 1.53 2.19; Cu 0.00 -1.53 -2.23; Cu -1.32 0.77 -2.23; Cu 1.33 0.77 -2.23; Cu 0.00 -2.92 1.91; Cu -2.53 1.46 1.91; Cu 2.53 1.46 1.91; Cu -2.53 -1.46 -2.14; Cu 2.53 -1.46 -2.14; Cu 0.00 2.92 -2.14; N 0.00 0.00 3.69; Cu -0.01 -4.37 -0.06; Cu 3.79 2.18 -0.05; Cu 3.80 -0.72 2.06; Cu 3.80 -2.18 -0.06; Cu -3.83 -0.76 2.06; Cu -3.81 0.74 -2.13; Cu 3.82 0.74 -2.13; Cu -1.26 -0.73 -4.22; Cu 1.27 -0.73 -4.22; Cu 0.01 1.47 -4.22; N -2.54 -1.46 3.69; N 2.54 -1.47 3.69; N 0.01 2.93 3.69; N -2.52 1.46 3.81; N 0.01 -2.91 3.81; N 2.52 1.46 3.81; Cu -5.06 0.00 -0.01; Cu 5.06 0.00 -0.01; Ti -1.68 0.00 4.79; Ti 0.84 -1.46 4.79; Ti 0.85 1.46 4.79; Cu 0.01 -2.94 -4.22; Cu -2.55 1.48 -4.22; Cu 2.56 1.48 -4.22; Cu -5.02 1.44 2.06; Cu 5.06 1.44 2.06; Cu -5.03 -1.44 -2.13; Cu 5.04 -1.44 -2.13; Cu -3.78 -0.72 -4.19; Cu -2.51 -2.91 -4.19; Cu 2.52 -2.91 -4.19; Cu -1.26 3.64 -4.19; Cu 3.79 -0.72 -4.19; Cu 1.27 3.64 -4.19; Ti -1.69 -2.92 4.76; Ti -1.68 2.93 4.76; Ti 3.38 0.00 4.76; N -5.05 0.00 3.67; Cu 0.00 0.00 -6.25; N 5.06 0.00 3.68; N -0.84 -1.46 6.08; N -0.84 1.46 6.08; N 1.69 0.00 6.08; Ti -4.21 -1.45 4.75; Ti -4.21 1.46 4.75; Cu 6.30 -0.73 2.06; Cu -6.33 -0.69 2.06; Cu -6.32 0.71 -2.13; Cu 6.32 0.71 -2.13; Cu -1.26 -2.19 -6.26; Cu -1.26 2.19 -6.26; Cu 2.53 0.00 -6.26; Cu 1.27 -2.19 -6.26; Cu -2.53 0.00 -6.26; Cu 1.27 2.19 -6.26; N -3.37 0.00 6.08; N 1.69 -2.92 6.08; N 1.69 2.92 6.08; Ti 0.00 0.00 7.31; N 4.21 -1.46 6.08; N 4.22 1.46 6.08; Cu -3.78 -2.18 -6.25; Cu 3.78 -2.18 -6.25; Cu 0.00 4.37 -6.25; Ti -2.52 -1.46 7.30; Ti -2.53 1.46 7.30; Ti 0.00 -2.92 7.30; Ti 0.00 2.92 7.30; Ti 2.53 -1.46 7.30; Ti 2.53 1.46 7.30; Cu -5.05 0.00 -6.23; Cu 5.06 0.00 -6.23; Ti -6.74 0.00 4.75; Cu 0.01 -1.45 -8.29; Cu -1.26 0.72 -8.30; Cu 1.25 0.73 -8.30; N 0.85 -1.46 8.53; N -1.68 0.00 8.53; N 0.84 1.46 8.53; Cu 2.53 -1.46 -8.34; Cu -2.53 -1.46 -8.34; Cu 0.00 2.92 -8.34; Ti -5.06 0.00 7.30; Ti 5.06 0.00 7.30; N 6.74 0.00 6.08; Cu 3.80 0.72 -8.29; Cu -3.81 0.73 -8.29; N -1.69 -2.92 8.53; N -1.68 2.92 8.53; N 3.37 0.00 8.53; N -4.21 -1.46 8.53; N -4.21 1.46 8.53; Cu -5.05 -1.45 -8.29; Cu 5.06 -1.45 -8.29; Ti -0.84 -1.45 9.85; Ti -0.84 1.46 9.85; Ti 1.68 0.00 9.85; Ti -3.37 0.00 9.85; Ti 1.69 -2.92 9.85; Ti 1.68 2.93 9.85; Cu 6.31 0.73 -8.29; Cu -6.32 0.72 -8.29; Cu -1.25 -0.75 -10.37; Cu 1.28 -0.71 -10.37; Cu -0.02 1.46 -10.37; Cu 0.00 -2.92 -10.22; Cu -2.53 1.46 -10.22; Cu 2.53 1.46 -10.22; Ti 4.21 -1.45 9.85; Ti 4.22 1.46 9.85; N -6.74 0.00 8.53; N 0.00 0.00 10.93; Cu -3.78 -0.71 -10.37; Cu 2.51 -2.92 -10.37; Cu 1.28 3.63 -10.37; Cu 3.80 -0.75 -10.37; N 0.00 -2.92 10.79; N -2.53 1.46 10.79; N 2.53 1.46 10.79; N -2.53 -1.46 10.92; N 2.53 -1.46 10.92; N 0.00 2.92 10.92; Cu 5.03 1.46 -10.37; Ti 6.74 0.00 9.85; N -5.06 0.00 10.93; N 5.06 0.00 10.93; Cu 6.34 -0.71 -10.37"}, "run_times": ["relaxations with the learned potential PET-MAD, which propose the guest's sites, 2 runs (108 to 147 atoms): 131 to 417 s each on 16 vCPUs (AMD EPYC).", "r²SCAN relaxation, 10 runs (108 to 147 atoms): 95 to 1,326 s each on 8 vCPUs (AMD EPYC, Intel Xeon).", "r²SCAN single point, with a search for lower electronic states, in the DFT code (108 atoms): 36 s on one H200.", "r²SCAN single point, with a search for lower electronic states, in the DFT code, 5 runs (108 to 147 atoms): 930 to 1,701 s each on 16 vCPUs (AMD EPYC 9755, Intel Xeon).", "PBEsol stresses of the perfect crystal, for its lattice, in the DFT code (1 atoms): 4 s on 16 vCPUs (AMD EPYC).", "PBEsol single point, with a search for lower electronic states, in the DFT code, 2 runs (108 to 147 atoms): 527 to 1,541 s each on 16 vCPUs (Intel Xeon).", "PBEsol single point, with a search for lower electronic states, in the DFT code, 2 runs (108 to 147 atoms): 22 to 31 s each on one H200.", "RPBE stresses of the perfect crystal, for its lattice, in the DFT code (1 atoms): 5 s on 16 vCPUs (AMD EPYC).", "RPBE single point, with a search for lower electronic states, in the DFT code, 2 runs (108 to 147 atoms): 251 to 525 s each on 16 vCPUs (AMD EPYC, Intel Xeon).", "RPBE single point, with a search for lower electronic states, in the DFT code (108 atoms): 30 s on one H100.", "r²SCAN single point, with a search for lower electronic states, in the DFT code (147 atoms): 46 s on one H100.", "RPBE single point, with a search for lower electronic states, in the DFT code (147 atoms): 29 s on one H200."]}